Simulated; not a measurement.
{"formula": "La2O2S", "space_group": "P-3m1", "property": "relaxed structure and ground state", "method": {"name": "vdW-DF-cx", "program": "VASP 6.6.1", "in_general": "The crystal is relaxed with density functional theory in VASP, a plane-wave PAW code, using vdW-DF-cx, a nonlocal van der Waals functional, with spin. DFT starts from a learned potential's guess (PET-MAD or PET-OMat) where that lies near the starting structure, and from the starting structure too where the guess goes far. A few collinear magnetic orders are tried wherever a moment survives, and the relaxation keeps the starting symmetry unless such an order lowers it. All this is at 0 K, for perfectly ordered crystals, without zero-point energy, spin–orbit coupling or a Hubbard U. VASP gives the energies, forces and stresses, and our own optimiser moves the atoms and the cell, with the stress corrected for the finite cutoff."}, "structure": {"cell": {"a": 4.025, "c": 6.89}, "sites": [["La", "2d", "1/3", "2/3", 0.2795], ["O", "2d", "1/3", "2/3", 0.6286], ["S", "1a", 0, 0, 0]], "relaxed_in": "vdW-DF-cx", "starting_structure": "a measured one from the Crystallography Open Database", "before_relaxation": {"space_group": "P-3m1", "cell": {"a": 4.049, "c": 6.939}, "sites": [["La", "2d", "1/3", "2/3", 0.2793], ["O", "2d", "1/3", "2/3", 0.6287], ["S", "1a", 0, 0, 0]]}}, "values": {"volume_Å3_per_atom": 19.33, "density_g_per_cm3": 5.87, "formation_energy_eV_per_atom": -3.278, "band_gap_eV": 3.01, "least_direct_gap_eV": 3.16, "magnetic_order": "none"}, "measured": ["Measured at an unlisted temperature: a = 4.049 Å and c = 6.939 Å (Morosin, Acta Crystallographica B 29, 2647, 1973; COD 2106402). The relaxed volume is 1.9% smaller. In the measured cell, the relaxed fractional coordinates put every atom within 0.01 Å of its measured place."], "notes_on_the_results": {"notes": ["Relaxed La₂O₂S: space group P-3m1, 5 atoms in the primitive cell, 19.33 Å³ per atom, 5.87 g/cm³", "Neighbours: La has 4 O at 2.41 Å and 3 S at 3.02 Å. O has 4 La at 2.41 Å. S has 6 La at 3.02 Å. The shortest La–La distance is 3.83 Å.", "Formation energy: −3.278 eV per atom, from double hcp La (space group P6_3/mmc), O₂ molecules and orthorhombic S₈ (space group Fddd).", "Magnetism: no moments survive from a start with parallel spins.", "Band gap (vdW-DF-cx): 3.01 eV, indirect, from A to K. The least direct gap is 3.16 eV, at Γ."]}, "run_times": {"this_calculation": ["VASP, vdW-DF-cx single point, 2 runs (5 atoms): 28 s (75 k-points, spin-polarised, light settings) and 39 s (243 k-points) on 16 vCPUs (AMD EPYC).", "The learned potential PET-OMat, finite-difference Hessian to precondition DFT's relaxation (5 atoms): 8 s on 4 vCPUs (Intel Xeon).", "VASP, vdW-DF-cx relaxation (5 atoms, 75 k-points, 3 steps): 71 s on 16 vCPUs (Intel Xeon).", "VASP, vdW-DF-cx single point with band energies (5 atoms, 144 k-points, bands at 111 k-points): 81 s on 16 vCPUs (AMD EPYC).", "Together these used 59 vCPU-minutes."]}}